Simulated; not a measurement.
{"formula": "Zr2Au3Zn3", "space_group": "R3m", "property": "plasma frequency and Fermi velocity", "method": {"name": "r²SCAN", "program": "The DFT code and BoltzTraP2 26.3.1", "known_error": "In our tests on 28 metals, its plasma frequencies missed the measured ones by 13% in the median and were mostly too high, most of all in the magnets Fe and FeSn, at 1.7 and 2.6 times the measured."}, "notes": ["BoltzTraP2 interpolated the bands from 144 irreducible k-points. The sums over the Fermi surface are at 300 K, without spin–orbit coupling. The plasma frequency is Drude's, unscreened. All electrons are taken to have one mean free path λ, which isn't calculated. Correlations that make electrons heavier are left out."], "values": {"plasma_frequency_eV": 3.88, "rms_fermi_velocity_1e5_m_per_s": 6.9, "resistivity_times_mean_free_path_1e-16_ohm_m2": 23.4, "lowest_plasma_frequency_eV": 3.73, "highest_plasma_frequency_eV": 3.96, "resistivity_times_mean_free_path_along_best_axis_1e-16_ohm_m2": 22.5, "resistivity_times_mean_free_path_along_worst_axis_1e-16_ohm_m2": 25.3}, "structure": {"cell": {"a": 4.613, "c": 22.637}, "sites": [["Zr", "3a", 0, 0, 0], ["Zr", "3a", 0, 0, 0.5006], ["Au", "3a", 0, 0, 0.122], ["Au", "3a", 0, 0, 0.6282], ["Au", "3a", 0, 0, 0.8747], ["Zn", "3a", 0, 0, 0.2518], ["Zn", "3a", 0, 0, 0.3759], ["Zn", "3a", 0, 0, 0.7498]], "relaxed_in": "r²SCAN", "starting_structure": "a calculated one from the Alexandria database"}, "ground_state": {"method": "r²SCAN", "program": "dft", "energy_above_hull_meV_per_atom": 25, "magnetic_order": "none"}, "notes_on_the_results": {"notes": ["The plasma frequency is 3.96 eV in the ab plane and 3.73 along c, with a root mean square of 3.88. On their own k-mesh, these sums have 0.21 states per eV and atom at the Fermi level.", "The resistivity times λ is 22.5 × 10⁻¹⁶ Ω m² in the ab plane and 25.3 along c, with a harmonic mean of 23.4."]}, "run_times": {"this_property": ["r²SCAN single point with band energies, 2 runs (8 atoms, 392 k-points): 23 s (bands at 58 k-points) and 35 s (bands at 144 k-points) on 4 vCPUs (AMD EPYC).", "r²SCAN single point with band energies (8 atoms, 392 k-points, bands at 320 k-points): 18 s on 16 vCPUs (AMD EPYC).", "BoltzTraP2, band interpolation and Boltzmann transport, 2 runs (8 atoms, 3 bands): 6 s (58 irreducible k-points) and 7 s (144 irreducible k-points) on 4 vCPUs (Intel Xeon).", "Together these used 9.5 vCPU-minutes."]}}